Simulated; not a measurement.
{"formula": "Cd(SeH)Br", "space_group": "C2/m", "property": "orbital make-up of the electronic states", "method": {"name": "r²SCAN+rVV10, with Löwdin's projections of the states", "program": "our DFT code", "known_error": "In our tests on 61 crystals, our DFT code and VASP agreed within 0.05 eV on a centre and 1 point on a share nine times in ten, but another choice of orbitals often changes a share by 10 to 60% of itself, and typically moves a centre by 0.1 eV, or by 0.3 for an early metal's d and 0.7 for a metal's p."}, "notes": ["Our DFT code projects the states on free atoms' orbitals, made orthogonal by Löwdin's method, and our own script averages over energy, so counts and shares are approximate.", "A shell's centre is the mean energy of the middle 80% of its filled states, over all its element's atoms, and its marks are the means around their 10% and 90% points. Its count includes its share of the bonds, so a formally empty shell has one too.", "In our tests against measurement (in arXiv:1505.05245 and arXiv:2007.11150), r²SCAN put the d states of Zn and Cd 1.6 to 3.2 eV too high.", "Energies are from the valence-band top, and states are counted down to −12 eV, or −17 for Cd 4d, Se 4p and Br 4p. A shell may have gaps between its marks, so its centre is a mean and needn't be a level. Weight in a distant band can pull a mark far out, and the centre too.", "The shares of the highest filled and the lowest empty state are means over any states that are degenerate with them. Those within 0.3 eV can differ, since a flatter band nearby can outweigh that state.", "These states are calculated without spin–orbit coupling, which would split Br 4p and Se 4p.", "The remaining notes are on the crystal's structure and ground state.", "The gap in r²SCAN+rVV10 is typically 20 to 30% too narrow, by our tests."], "caution": "Some of these results are doubtful; see the notes after them.", "values": {"filled_shells": {"Cd 4d": {"electrons_per_atom": 10.0, "centre_eV": -7.57, "lower_mark_eV": -7.7, "upper_mark_eV": -7.4}, "H 1s": {"electrons_per_atom": 0.6, "centre_eV": -4.15, "lower_mark_eV": -5.3, "upper_mark_eV": -2.9}, "Se 4p": {"electrons_per_atom": 4.7, "centre_eV": -2.08, "lower_mark_eV": -4.6, "upper_mark_eV": -0.5}, "Br 4p": {"electrons_per_atom": 5.6, "centre_eV": -1.87, "lower_mark_eV": -3.6, "upper_mark_eV": -0.9}}, "shares_within_0.3_eV_of_the_valence_band_top_percent": {"Se 4p": 75, "Br 4p": 19, "Cd 4d": 4, "the rest": 2}, "shares_within_0.3_eV_of_the_conduction_band_bottom_percent": {"Se 4p": 15, "Br 4p": 7, "H 1s": 6, "the rest": 72}, "shares_of_the_highest_filled_state_percent": {"Se 4p": 78, "Br 4p": 16, "Cd 4d": 4, "the rest": 2}, "shares_of_the_lowest_empty_state_percent": {"Se 4p": 14, "H 1s": 6, "Br 4p": 6, "the rest": 74}}, "structure": {"cell": {"a": 11.95, "b": 4.208, "c": 10.206, "beta": 125.62}, "sites": [["Cd", "4i", 0.1803, 0, 0.1818], ["H", "4i", 0.3052, 0, 0.5982], ["Se", "4i", 0.2006, 0, 0.6314], ["Br", "4i", 0.0747, 0, 0.8742]], "relaxed_in": "r²SCAN+rVV10", "starting_structure": "a calculated one, made by putting other elements into a structure from the Materials Project or the Crystallography Open Database and relaxing it with the learned potential PET-OMat"}, "ground_state": {"method": "r²SCAN+rVV10", "program": "our DFT code", "energy_above_hull_meV_per_atom": 40, "magnetic_order": "none"}, "notes_on_the_results": {"notes": ["The rest of the states lies in shells that aren't named, such as most elements' outer s, or in no orbital, as between the atoms. At the conduction-band bottom it is so large that the named shells are a poor description. Most metals' empty p shells aren't projected on, so their neighbours' counts and shares take in part of that weight.", "The remaining notes are on the crystal's structure and ground state.", "The crystal's relaxation moved far from the starting structure."]}, "run_times": {"this_property": ["Our DFT code, r²SCAN+rVV10 single point with density of states (8 atoms, 7×7×7 k-mesh, 14×14×14 k-mesh for the density of states): 26 s on 16 vCPUs (AMD EPYC)."]}}